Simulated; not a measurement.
{"formula": "BaHgSbH", "space_group": "P3m1", "property": "spin–orbit splittings at the band edges", "method": {"name": "r²SCAN with spin–orbit coupling", "program": "dft", "known_error": "In our tests on 11 semiconductors with no atom heavier than tellurium, r²SCAN's split-off energies were typically 5% under the measured ones (in Carrier and Wei, arXiv:cond-mat/0403409), while its gaps are usually too narrow, and its spin splittings have had only one test against measurement (Sakano et al., arXiv:1205.3005)."}, "notes": ["The bands, and so the gap, were made self-consistent with spin–orbit coupling, with no atom moved.", "The remaining notes are on the crystal's structure and ground state.", "The ground state's two gaps alone don't show whether spin–orbit coupling has inverted the bands.", "With spin–orbit coupling a gap in r²SCAN+rVV10 is usually too narrow, unless the bands are inverted, so it needn't be nearer the real one than the gap without."], "caution": "Some of these results are doubtful; see the notes after them.", "structure": {"cell": {"a": 4.744, "c": 5.22}, "sites": [["Ba", "1a", 0, 0, 0], ["Hg", "1b", "1/3", "2/3", 0.4243], ["Sb", "1c", "2/3", "1/3", 0.5627], ["H", "1b", "1/3", "2/3", 0.0596]], "relaxed_in": "r²SCAN+rVV10", "starting_structure": "a calculated one from the Alexandria database"}, "values": {"r²SCAN_gap_without_the_coupling_eV": 0.25, "r²SCAN_gap_with_the_coupling_eV": 0.07, "valence_top_at": "A", "conduction_bottom_at": "A", "valence_spin_splitting_meV": 0, "valence_spin_splitting_coefficient_α_eV_Å": 0.14, "conduction_spin_splitting_meV": 9, "conduction_spin_splitting_coefficient_α_eV_Å": 1.7}, "ground_state": {"method": "r²SCAN+rVV10", "program": "dft", "energy_above_hull_meV_per_atom": 0, "magnetic_order": "none"}, "notes_on_the_results": {"notes": ["In so narrow a gap the coupling may have inverted the bands, which this calculation doesn't check.", "r²SCAN's gap with the coupling, 0.07 eV, is well under HSE06's with spin–orbit coupling, 0.30, which can make the spin splittings many times too large.", "Without the coupling, neither edge is a threefold level that lies clear of the other bands, so no split-off energy is given.", "Spins at the valence edge: the band's two branches lie within 1 meV of each other. Near A they part by 2αk, with a linear coefficient α of 0.14 eV Å roughly along [1 2 −1], 0.11 along [1 0 0], and 0.06 at right angles to both. The two branches carry next to no spin. What they have is about 3% of a full spin, and its share on one axis, 64%, doesn't count.", "Spins at the conduction edge: the band's two branches lie 9.5 meV apart. Near A they part by 2αk, with a linear coefficient α of 1.73 eV Å across [0 0 1] and next to nothing along it. The spins circle round the point at right angles to k, in Rashba's pattern. Their component along any one axis makes up at most 50% of their squared length, with each direction of k weighted by its splitting squared. Rashba's pattern makes up 100% of the spins' squared length, with the same weights.", "The remaining notes are on the crystal's structure and ground state.", "In r²SCAN+rVV10, a gap as narrow as this crystal's is often half the real one, or less."]}, "run_times": {"this_property": ["r²SCAN single point, 2 runs (4 atoms): 5 s (5×5×5 k-mesh) and 9 s (448 k-points) on 4 vCPUs (Intel Xeon).", "r²SCAN single point with band energies, 3 runs (4 atoms, 288 k-points): from 10 s (bands at 3 k-points) to 21 s (bands at 132 k-points) on 4 vCPUs (Intel Xeon), summing to 42 s.", "r²SCAN+SOC single point with band energies (4 atoms, 144 k-points, with a search for the band edges over many further k-points): 12 s on 16 vCPUs (Intel Xeon).", "Together these used 6.9 vCPU-minutes."]}}